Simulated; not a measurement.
{"formula": "KCN", "space_group": "Cc", "property": "relaxed structure and formation energy", "method": {"name": "r²SCAN", "program": "dft", "known_error": "On compounds other than oxides and halides in our tests, it missed measured formation enthalpies by 0.06 eV per atom and volumes by 1.6% on average. Its competing phases and elements may have used any of our builds. Put on one zero, their energies agreed within 0.13 meV per atom in nine of ten, but about one magnetic run in fifty ended in another state."}, "notes": ["The hull is built from a list of measured and predicted phases of these elements, in the same method. Most of those were relaxed by a learned potential and then loosely by DFT, which in a few left the potential's cell as it was.", "The formation energy is relative to bcc K, graphite and N₂ molecules.", "The gap in r²SCAN is typically 20 to 30% too narrow, by our tests."], "structure": {"cell": {"a": 7.413, "b": 4.648, "c": 8.294, "beta": 108.94}, "sites": [["K", "4a", 0, 0.1926, 0], ["C", "4a", 0.2288, 0.3247, 0.7086], ["N", "4a", 0.2666, 0.146, 0.8134]], "relaxed_in": "r²SCAN", "before_relaxation": {"source": "a calculated one from the Materials Project", "space_group": "Cc", "cell": {"a": 7.659, "b": 4.702, "c": 8.22, "beta": 108.95}, "sites": [["K", "4a", 0, 0.1938, 0], ["C", "4a", 0.2322, 0.3435, 0.7095], ["N", "4a", 0.2723, 0.1567, 0.8111]]}}, "values": {"formation_energy_eV_per_atom": -0.375, "energy_above_hull_meV_per_atom": 123, "cohesive_energy_eV_per_atom": 4.79, "band_gap_eV": 5.6, "gap_is_direct": false, "least_direct_gap_eV": 5.71, "density_g_per_cm3": 1.6, "volume_Å3_per_atom": 22.53, "magnetic_order": "none", "dimensions_of_bonding": 3, "is_polar": true, "nearest_neighbours_Å": {"C–N": 1.17, "K–N": 2.84}, "neighbours": {"K": "4 N at 2.84 to 3.18 Å and 4 C at 3.00 to 3.12 Å [1 more C at 3.43 Å]", "C": "1 N at 1.17 Å and 4 K at 3.00 to 3.12 Å", "N": "1 C at 1.17 Å and 4 K at 2.84 to 3.18 Å"}, "lowest_mixture_of_other_formulas": [{"formula": "K2CN2", "space_group": "C2/m", "share_of_atoms": 0.833, "formation_energy_eV_per_atom": -0.598, "structure_is_from": "the Materials Project"}, {"formula": "C", "share_of_atoms": 0.167}], "energy_above_that_mixture_meV_per_atom": 123}, "measured": ["Measured on KCN (cubic, Fm-3m): density 1.52 g/cm³.", "Measured on KCN (Fm-3m): density 1.55 g/cm³.", "Measured on KCN (Fm-3m): density 1520 kg/m³ (289 K).", "Measured on KCN (Fm-3m): formation enthalpy -113 kJ/mol, or -0.3904 eV/atom (298 K).", "Measured on KCN (I, Fm-3m): formation enthalpy -113.47 kJ/mol (298.15 K, solution calorimetry).", "Measured on KCN (Fm-3m): formation enthalpy -113 kJ/mol (298 K)."], "notes_on_the_results": {"notes": ["DFT reaches this structure both by itself and after a learned potential has taken the relaxation's first steps. No distortion of lower symmetry was looked for, except any that an order of spins or orbitals brings, so the crystal may be unstable against one.", "Another structure of this formula, one from the Materials Project in space group Imm2, is level with the crystal, and has nearly the same volume.", "The relaxed crystal is itself among the listed phases, one from the Materials Project, and the Materials Project or the COD lists a sample in its space group.", "No moments survive from a start with parallel spins.", "The band gap is indirect, from a point near k = (0, 0.48, 0) to the zone-boundary point k = (1, 0, 0). The least direct gap lies at the zone-boundary point k = (1, 0, 0). Here k is in the reciprocal axes of the conventional cell."]}, "run_times": {"relaxation_and_ground_state": ["r²SCAN single point, 3 runs (6 atoms): from 8 s (75 k-points, spin-polarised) to 16 s (60 k-points, spin-polarised) on 4 vCPUs, summing to 32 s.", "r²SCAN relaxation, 2 runs (6 atoms): 7 s (60 k-points, 9 steps) and 8 s (50 k-points, 5 steps) on 4 vCPUs.", "r²SCAN single point with band energies, 2 runs (6 atoms, 72 k-points): 5 s (bands at 19 k-points) and 8 s (bands at 132 k-points) on 4 vCPUs (AMD EPYC).", "Together these used 4.0 vCPU-minutes."]}}